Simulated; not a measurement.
{"title": "Dissociative adsorption, on bare RuO₂(110): Si₂Cl₆ dissociates at its bond to SiCl₃", "sort": "dissociative adsorption", "process": "Steps of this sort occur in chemical vapour and atomic layer deposition. These molecules and this surface are one of many combinations that were calculated for comparison, and need not be a working process.", "equation": "Si₂Cl₆ → SiCl₃* + SiCl₃*", "notation": "A star marks what is bound to the surface. SiCl₃ is trichlorosilyl.", "surface": "bare RuO₂(110)", "molecules": ["Si₂Cl₆, hexachlorodisilane (HCDS)"], "series": [{"series": "on several surfaces: Si₂Cl₆ dissociates at its bond to SiCl₃", "what_changes": "the surface", "here": "bare RuO₂(110)"}], "method": {"slab": "The slab was cut from the bulk crystal, with 3 trilayers. The lowest is held at the bulk's places. The cell has r²SCAN+rVV10's own lattice constants. For this record DFT relaxed all but the 36 held atoms of the slab's 108 (Ru₃₆O₇₂), in a periodic cell of 11.25 by 11.25 Å at 112° (1.18 nm²) that is 27.5 Å high.", "dft": "Plane-wave PAW DFT in our DFT code, with a cutoff of 540 eV (around which the plane waves fade out), a 3×3 mesh of k-points centred on Γ, Gaussian smearing of 0.2 eV and a dipole correction. Each gas is one molecule in a box, at the same cutoff. Structures were converged on r²SCAN+rVV10's own forces, to 0.03 eV/Å unless a doubt says otherwise, by our optimiser, in which a learned potential only chooses the next point. Each energy is then a single point with a search for lower electronic states, magnetic ones included. That search keeps the metal's magnetic order.", "search": "Paths were searched with the potential PET-MAD (PET-MAD-S 1.6, learned from r²SCAN without spin), with D3(BJ) added. From 5 choices of reacting atoms it relaxed 160 poses with the bonds half made, tried to climb from 32 of them to saddles, and drove the bonds from 52 other starts, and found 3 paths, repeats included. The choices were of these sorts: with the molecule's Si brought to an O atom bonded to two Ru, and its Si to a Ru atom bonded to five O; with the molecule's Si brought to an O atom bonded to three Ru, and its Si to a Ru atom bonded to five O; over one Ru atom; with the molecule's Si brought to a Ru atom bonded to five O, and its Si to a Ru atom bonded to five O; with only the ligand brought to a Ru atom bonded to five O. A second learned potential made 161 further searches for saddles and relaxed 200 poses of the adsorbed gas. 4 of the lowest paths were then tried in DFT. The record gives one that runs downhill from the gas if there is one, and otherwise the lowest, preferring those without side reactions. A lower path, or another reaction altogether, may exist. Any barrier between the gas and the path's start wasn't searched for in DFT.", "zero_point_terms": "They are harmonic, from the vibrations of 17 atoms at and around the reacting bonds, with all the others held. Each is for r²SCAN+rVV10's own states, and needn't suit a method whose value is between others."}, "known_errors": ["This sort of step missed our check against measurements. Against 10 barriers from the gas to the dissociation of H₂, CH₄ and NH₃ on elemental metals, derived from experiments, r²SCAN+rVV10 was off by 0.34 eV on average (55% of their mean size), and too low in 9. Of 24 differences over 0.3 eV between those cases, r²SCAN+rVV10 had the right sign in 24, and was off by 0.26 eV (35%) on average. Most of the references are for a rigid face, where ours relaxes. That of H₂ on Ru is on the way in from the gas, where ours is a later saddle. No precursor was checked.", "In 97 random steps of this kind, searched with one potential, a second search with twice the tries found a path more than 0.1 eV lower, or one with no barrier, in 16, where barriers averaged 0.9 eV. Three slower ones hadn't ended, and neither search can find a mechanism that wasn't among its routes.", "On our structures, mostly of non-metals, VASP's single points repeated 133 of r²SCAN+rVV10's barriers to 0.008 eV on average (1% of their mean size), and 159 reaction energies to 0.012 eV (1%). A finer k-mesh moved such values by under 0.01 eV on average (under 1%), and by 0.17 eV at most.", "Energies are electronic ones, extrapolated to no smearing, with no zero-point, thermal or entropy terms and no spin–orbit coupling. They hold for this slab and coverage, and the slab's size wasn't varied for this case."], "reacting_bonds": {"site_and_mechanism": "with the molecule's Si brought to an O atom bonded to two Ru, and its Si to a Ru atom bonded to five O (as the search began, since a pair that it drew together doesn't meet on the path)", "bonds_to_break": ["Si109–Si111"], "pairs_that_the_search_drew_together": ["Si109–O106", "Si111–Ru82"]}, "outcome": "No barrier was found along this path. DFT followed it downhill to the reacted state. It starts 1.24 eV below the reactants apart, with the gas's nearest atom 2.6 Å from one of the surface's. That took a rough scan of the bonds' lengths out of a shallow minimum, which rose by no more than 0.01 eV. The gas can also stay whole, as the adsorbed complex, and the barrier from that is unknown.", "values": [{"quantity": "barrier from the path's start to its end", "definition": "No saddle was found, in r²SCAN+rVV10. The other methods didn't test that.", "eV": {"r²SCAN+rVV10": 0.0}}, {"quantity": "adsorption energy", "definition": "The energy of the adsorbed complex less that of the reactants apart. It's negative where the gas binds, before it reacts. Only places near the reacting sites were searched.", "eV": {"r²SCAN+rVV10": -1.27, "rev-vdW-DF2": -1.13, "RPBE": 0.31}, "zero_point_term_to_add_eV": {"r²SCAN+rVV10": 0.04}}, {"quantity": "reaction energy", "definition": "The energy of the path's end less that of the reactants apart. It's negative where the step releases energy. The product is the minimum in which this path ends, and may not be the lowest.", "eV": {"r²SCAN+rVV10": -2.89, "rev-vdW-DF2": -2.85, "RPBE": -0.4}, "zero_point_term_to_add_eV": {"r²SCAN+rVV10": 0.03}}, {"quantity": "reaction energy to the lowest product found", "definition": "The same equation's energy, to the lowest product of a separate search over sites and conformers, which a learned potential proposed and DFT relaxed. No path to that product was calculated. This case's series take this value. Its route or site, before it relaxed: with only the ligand brought to a Ru atom bonded to five O. In it Ru82 is bonded to O70, O102, O99, O92, O94 and Cl112; Si109 is bonded to O106, Cl116, Cl114 and Cl115; Si111 is bonded to O105, Cl113, Cl110 and Cl112.", "eV": {"r²SCAN+rVV10": -5.98, "rev-vdW-DF2": -5.34, "RPBE": -3.22}}], "notes": ["In rev-vdW-DF2 the atoms' moments differ much from r²SCAN+rVV10's in the surface before the step, the path's end and the adsorbed complex.", "In RPBE the atoms' moments differ much from r²SCAN+rVV10's in the surface before the step, the path's end and the adsorbed complex."], "states": {"about": "All of these are r²SCAN+rVV10's, unless a key names another method. An atom's number is its place in the cell, and a bonded neighbour is any atom within about 1.3 times the sum of the covalent radii, which at a saddle can be a mere contact. Energies count from the surface before the step, with any arriving gas far away. Bader's charges are left out where their basins were doubtful, and on a slab with covalent bonds between like atoms, where their signs can mislead. Löwdin's are on another scale, and are too positive by the electrons that their orbitals miss, as their mean shows. Atoms' moments are Hirshfeld's. Where a molecule has no bound empty level, its LUMO is a state of its box. A d band's centre is taken from 10 eV below the Fermi level to 5 eV above. The dipole is the whole cell's, and is positive where its positive end is on top.", "in_order": [{"state": "the surface before the step", "is": "a minimum", "bonded_neighbours_Å": {"Ru82": "O70 1.85, O92 1.97, O94 1.97, O99 1.97, O102 1.97", "O106": "Ru88 1.91, Ru86 1.91"}, "bader_charges_e": {"Ru82": 1.73, "O106": -0.82}, "loewdin_charges_e": {"Ru82": 1.32, "O106": -0.6, "mean of all atoms": 0.03}, "moments_muB": {"cell": 10.12, "Ru82": -0.88, "O106": 0.41}, "work_function_eV": 5.67, "d_band_centres_from_the_fermi_level_eV": {"Ru82": -1.42}, "cell's_moment_by_method_muB": {"r²SCAN+rVV10": 10.1, "rev-vdW-DF2": 6.4, "RPBE": 7.6}, "dipole_e_Å": 0.07}, {"state": "the arriving gas", "is": "a molecule of Si₂Cl₆", "lengths_Å": {"Si109–Si111": 2.33}, "bonded_neighbours_Å": {"Si109": "Cl116 2.03, Cl114 2.03, Cl115 2.03, Si111 2.33", "Si111": "Cl113 2.03, Cl112 2.03, Cl110 2.03, Si109 2.33"}, "bader_charges_e": {"Si109": 2.27, "Si111": 2.27}, "loewdin_charges_e": {"Si109": 0.91, "Si111": 0.91, "mean of all atoms": 0.08}, "homo_lumo_gap_eV": {"r²SCAN+rVV10": 6.07}}, {"state": "the adsorbed complex", "is": "a minimum off the path, the lowest that was found with the gas whole, which may lie at another site", "energy_eV": -1.27, "lengths_Å": {"Si109–Si111": 2.33, "Cl110–Ru82": 2.59, "Cl113–Ru83": 2.59}, "bonded_neighbours_Å": {"Ru82": "O70 1.87, O99 1.97, O94 1.98, O92 1.98, O102 1.98, Cl110 2.59", "Ru83": "O71 1.87, O99 1.97, O94 1.97, O95 1.98, O97 1.98, Cl113 2.59", "Si109": "Cl114 2.02, Cl115 2.03, Cl116 2.03, Si111 2.33", "Cl110": "Si111 2.07, Ru82 2.59", "Si111": "Cl112 2.01, Cl113 2.07, Cl110 2.07, Si109 2.33", "Cl113": "Si111 2.07, Ru83 2.59"}, "loewdin_charges_e": {"Ru82": 1.25, "Ru83": 1.25, "Si109": 0.93, "Cl110": -0.12, "Si111": 0.88, "Cl113": -0.12, "mean of all atoms": 0.04}, "moments_muB": {"cell": 10.17, "Ru82": -0.78, "Ru83": -0.78, "Si109": 0.0, "Cl110": 0.0, "Si111": 0.0, "Cl113": 0.0}, "work_function_eV": 4.82, "dipole_e_Å": 0.63, "other_bonds_since_the_reactants": "Ru82–Cl110 and Ru83–Cl113 formed"}, {"state": "the path's start", "is": "a minimum", "energy_eV": -1.24, "lengths_Å": {"Si109–Si111": 2.38, "Si109–O106": 3.29, "Si111–Ru82": 3.98}, "other_bonds_since_the_reactants": "Ru80–Cl110 and Ru82–Cl112 formed"}, {"state": "the path's end", "is": "a minimum", "energy_eV": -2.89, "lengths_Å": {"Si109–Si111": 3.4, "Si109–O106": 1.61, "Si111–Ru82": 3.76}, "bonded_neighbours_Å": {"Ru82": "O70 1.91, O102 1.97, O99 1.98, O92 1.99, O94 1.99, Cl112 2.44", "O106": "Si109 1.61, Ru86 2.11, Ru88 2.15", "Si109": "O106 1.61, Cl116 2.01, Cl115 2.02, Cl114 2.13", "Si111": "Cl113 2.09, Cl112 2.25, Cl110 2.26"}, "bader_charges_e": {"Ru82": 1.75, "O106": -1.43, "Si109": 3.09, "Si111": 1.63, "sum over the atoms from the gas": 0.53}, "loewdin_charges_e": {"Ru82": 1.27, "O106": -0.8, "Si109": 1.3, "Si111": 0.53, "mean of all atoms": 0.03}, "moments_muB": {"cell": 9.58, "Ru82": -0.84, "O106": 0.04, "Si109": 0.0, "Si111": -0.02}, "work_function_eV": 5.88, "dipole_e_Å": -0.05, "other_bonds_since_the_reactants": "Ru80–Cl110, Ru81–Cl114 and Ru82–Cl112 formed"}]}, "structures": {"about": "Positions in Å of the reacting groups and the atoms that hold them, with the vacuum along +z. The slab is periodic in its plane, so two bonded atoms may be printed a cell apart. The minima and saddles are r²SCAN+rVV10's.", "the path's start": "O70 1.77 2.61 11.58; Ru80 -0.79 4.36 13.46; Ru81 5.32 7.84 13.42; Ru82 1.78 2.61 13.46; Ru86 2.26 6.09 13.63; Ru88 4.83 4.35 13.66; O92 1.18 4.49 13.55; O94 3.76 2.73 13.57; O99 2.40 0.73 13.57; O102 -0.19 2.49 13.58; O106 3.52 5.20 14.77; Si109 2.66 5.35 17.94; Cl110 -0.68 4.59 16.12; Si111 0.97 3.87 17.14; Cl112 1.84 2.37 16.01; Cl113 0.22 2.91 18.76; Cl114 2.76 7.21 17.17; Cl115 2.22 5.55 19.93; Cl116 4.41 4.35 17.75", "the path's end": "O70 1.78 2.62 11.61; Ru80 -0.80 4.34 13.51; Ru81 5.32 7.81 13.47; Ru82 1.77 2.59 13.51; Ru86 2.20 6.12 13.58; Ru88 4.87 4.32 13.60; O92 1.19 4.49 13.63; O94 3.75 2.74 13.61; O99 2.39 0.71 13.55; O102 -0.19 2.46 13.56; O106 3.60 5.39 14.97; Si109 3.97 6.12 16.36; Cl110 -0.96 4.29 15.95; Si111 1.13 4.30 16.80; Cl112 1.76 2.32 15.94; Cl113 0.63 3.65 18.72; Cl114 5.54 7.51 15.97; Cl115 2.63 7.39 17.19; Cl116 4.73 4.82 17.69"}, "notes_on_the_results": {"doubts": ["This slab's lowest state is magnetic in r²SCAN+rVV10, and more weakly so in RPBE, which wasn't checked against a measurement."]}, "run_times": ["search for the step's paths with the learned potential PET-MAD and D3(BJ) (116 atoms): 9,484 s on 16 vCPUs (AMD EPYC).", "first guesses at the step's saddles with the learned potential PET-MAD and D3(BJ) (116 atoms): 508 s on 16 vCPUs (AMD EPYC).", "searches for saddles and their ends with a learned potential, and not DFT, 3 runs (116 atoms): 40 to 499 s each on one shared H100.", "turning groups about their bonds, with no energies: 2 s on 4 vCPUs (AMD EPYC).", "relaxations with a learned potential, and not DFT, 2 runs (116 atoms): 26 to 30 s each on one shared H100.", "checks of the proposed structures with the learned potential PET-MAD and D3(BJ), 2 runs (116 atoms): 27 to 118 s each on 8 vCPUs (AMD EPYC, Intel Xeon).", "r²SCAN+rVV10 relaxation in our DFT code, with the learned potential PET-MAD choosing the steps, 8 runs (108 to 116 atoms): 560 to 1,173 s each on 32 vCPUs (AMD EPYC, Intel Xeon).", "r²SCAN+rVV10 single point in our DFT code, with a search for lower electronic states, 10 runs (108 to 116 atoms): 316 to 1,206 s each on 32 vCPUs (AMD EPYC, Intel Xeon).", "r²SCAN+rVV10 relaxation of a molecule in our DFT code, with the learned potential PET-MAD choosing the steps (8 atoms): 18 s on 8 vCPUs (AMD EPYC).", "r²SCAN+rVV10 single point of a molecule in our DFT code, with a search for lower electronic states (8 atoms): 25 s on 8 vCPUs (AMD EPYC).", "r²SCAN+rVV10 search for saddles and their ends in our DFT code, with the learned potential PET-MAD choosing the steps (116 atoms): 13,466 s on 32 vCPUs (Intel Xeon).", "search for the lowest product with the learned potential PET-MAD and D3(BJ) (116 atoms): 665 s on 16 vCPUs (AMD EPYC).", "rev-vdW-DF2 single point in our DFT code, with a search for lower electronic states, 2 runs (108 to 116 atoms): 253 to 544 s each on 32 vCPUs (AMD EPYC, AMD EPYC 9755).", "RPBE single point in our DFT code, with a search for lower electronic states, 2 runs (108 to 116 atoms): 593 to 705 s each on 32 vCPUs (AMD EPYC 9755, Intel Xeon).", "rev-vdW-DF2 single point of a molecule in our DFT code, with a search for lower electronic states (8 atoms): 36 s on 8 vCPUs (Intel Xeon).", "RPBE single point of a molecule in our DFT code, with a search for lower electronic states (8 atoms): 17 s on 8 vCPUs (Intel Xeon).", "rev-vdW-DF2 single points on 2 structures in our DFT code, with a search for lower electronic states (116 atoms): 724 s on 32 vCPUs (AMD EPYC).", "RPBE single points on 2 structures in our DFT code, with a search for lower electronic states (116 atoms): 1,148 s on 32 vCPUs (Intel Xeon).", "r²SCAN+rVV10 force constants by finite differences in our DFT code, 3 runs (108 to 116 atoms): 4,058 to 6,682 s each on 32 vCPUs (AMD EPYC, Intel Xeon).", "r²SCAN+rVV10 force constants by finite differences in our DFT code (8 atoms): 246 s on 8 vCPUs (Intel Xeon)."]}